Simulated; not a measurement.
{"step": "Al(C2H5)Br* → AlBr* + C2H5*", "face": "Al₃Sc(111)", "about": "Part of a network of reactions for the thermal atomic layer deposition of Al3Sc on itself. The slab was cut from the crystal at rev-vdW-DF2's lattice (a = 4.094 Å), and is 7.3 Å thick, with its lowest 50% of atoms held and Al and Sc outermost. In rev-vdW-DF2 it had the lowest surface energy of 9 endings of 5 low-index faces that aren't polar, each in its smallest cell, at chemical potentials midway between those of the film's equilibria with its two neighbouring solids. In rev-vdW-DF2's tests of this slab with Cl, CO and an adatom, a finer k-mesh than the energies' moved an energy of adsorption by up to 0.03 eV (2.3%), a wider cell (where the site was the same) by 0.04 eV (2.8%), and more held layers by 0.11 eV (7.6%), where the percentages are of those energies' mean size.", "method": "Plane-wave PAW DFT in our DFT code. rev-vdW-DF2 made the structures and vibrations, from starts that learned potentials proposed, and r²SCAN+rVV10, optB88-vdW and RPBE are single points on those structures. optB88-vdW is close kin to rev-vdW-DF2, so their agreement shows little, and RPBE has no dispersion, so it binds large fragments too weakly. A star marks what is adsorbed. Each fragment is alone in its cell on a clean face, where a film that grows is crowded and rough. Energies are electronic, with no zero-point energy unless they say so. The slab is Al48Sc16, with its lowest 32 atoms held, in a cell of 1.16 nm² by 25 Å, with a dipole correction. Its k-mesh is 2×2 shifted for structures and 3×3 shifted for energies, which are extrapolated from a Gaussian smearing of 0.2 eV. Each energy had a search for lower electronic states. rev-vdW-DF2's also tested for a magnet, and the other methods have spin only where it found one. Wavenumbers are with the slab held still, so by the reduced mass the stretch of a bond to one of its atoms is too low, by up to about half where that atom is much the lighter. Reactants and products are each at their lowest found, and apart, from runs that aren't among those timed here. Atoms count as bonded within 1.22 times the sum of their covalent radii plus 0.1 Å, and hollows of different stacking aren't told apart.", "search": "The learned potential PET-MAD began 18 scans and 40 guesses with the bonds half made, and refined the lowest, which it also tried at 24 other places. Another learned potential climbed from 32 copies of the lowest tops. DFT tried 4 of the lowest paths, and a lower one may exist. Moves between sites and conformers are taken to be faster than the step. One calculator jumped between all these structures, which is the likely cause of any warning on its trajectory's energy.", "known_errors": ["Against 15 barriers of small molecules on Ru, Rh, Ir and NiAl, derived from measurements (three are those of functionals that match molecular beams, one of them RPBE), the mean absolute error was 0.41 eV (46% of the mean size) in rev-vdW-DF2, 0.50 (55%) in r²SCAN+rVV10, 0.35 (39%) in optB88-vdW and 0.16 (18%) in RPBE. On average rev-vdW-DF2 put the 7 from the gas 0.56 eV (77%) too low, the 5 splittings on the surface 0.29 eV (31%) too low and the 3 recombinations 0.28 eV (22%) too high. In rev-vdW-DF2, 29 differences between them of over 0.2 eV (0.87 on average) were 58% off, and 86% had the right sign. So rev-vdW-DF2 missed our pass mark (0.2 eV and 25%, with differences under 50% off and 85% right in sign). RPBE met it. Trends between faces are barely tested. No measured case had a halogen, a precursor or a large ligand, or was on Mo or a silicide.", "In all 26 whole reactions that were checked against tabulated enthalpies (of metal halides, carbonyls and RuO₄), all four methods put the way from the gaseous precursor to the film too far uphill, by a mean 1.6 to 1.9 eV a molecule (47% to 57% of the mean size). Their spread doesn't show this error, and how it's shared among the steps is unknown.", "A random 162 steps were searched again on PET-MAD alone, about three times as hard and from another seed. In rev-vdW-DF2 its top was over 0.1 eV lower (about 14% of a typical barrier) in 24, and that much higher in 11. Only 10 of the lower ones were converged saddles that lead to the products, and those were at most 0.5 eV lower.", "As a test of the program alone, VASP made r²SCAN+rVV10 single points on the same structures for 1099 steps of smaller fragments without spin. Its barriers differed from our DFT code's by a mean 0.004 eV (0.6% of their mean size), and by at most 0.03."], "outcome": "The top is a saddle that was converged on DFT's forces, with a negative curvature along its mode. DFT relaxations from its two sides gave the structures before and after it. Those could stop at 0.05 eV/Å, so either may be a shelf and no true minimum.", "top_above_the_reactants_eV": {"rev-vdW-DF2": 1.09, "r²SCAN+rVV10": 1.06, "optB88-vdW": 1.14, "RPBE": 1.26, "range": "0.20 eV, 18% of their mean size (0.08 eV without RPBE)"}, "reaction_energy_eV": {"rev-vdW-DF2": 0.31, "r²SCAN+rVV10": 0.18, "optB88-vdW": 0.38, "RPBE": 0.4, "range": "0.22 eV, 69% of their mean size (0.20 eV without RPBE)", "signs": "agree"}, "rates": {"about": "By transition-state theory, at kT/h over the highest in free energy of the top and the two sides, with no tunnelling, diffusion or count of equivalent paths. Where two fragments meet, a constant is per site, and is to be multiplied by both coverages. The adsorbate's atoms vibrate harmonically on a rigid slab, with imaginary modes and those under 50 cm⁻¹ raised to that, which understates the entropy of what is loosely bound.", "°C": [200, 300, 400], "forward": {"rev-vdW-DF2_zero_point_change_to_the_top_eV": -0.04, "rev-vdW-DF2_prefactor_over_the_top_at_300_°C_per_s": "4.8e+11", "log10_rate_constant_per_s": {"rev-vdW-DF2": [0.6, 2.5, 3.9], "r²SCAN+rVV10": [0.9, 2.7, 4.1], "optB88-vdW": [0.0, 2.0, 3.5], "RPBE": [-1.3, 0.9, 2.5], "range": [2.2, 1.8, 1.6], "range_without_RPBE": [0.9, 0.7, 0.6]}}, "backward": {"rev-vdW-DF2_zero_point_change_to_the_top_eV": -0.02, "rev-vdW-DF2_prefactor_over_the_top_at_300_°C_per_s": "4.1e+12", "log10_rate_constant_per_s": {"rev-vdW-DF2": [4.6, 6.0, 7.0], "r²SCAN+rVV10": [3.4, 5.0, 6.2], "optB88-vdW": [4.7, 6.1, 7.1], "RPBE": [3.6, 5.2, 6.3], "range": [1.3, 1.1, 0.9], "range_without_RPBE": [1.3, 1.1, 0.9]}}}, "in_rev-vdW-DF2": {"apart": {"Al(C2H5)Br*": "Al to 2 Al and 1 Sc; Br to 1 Sc", "AlBr*": "Al to 3 Al", "C2H5*": "C to 1 Al and 1 Sc; C to 1 Sc"}, "along_the_path": {"before": {"eV_against_the_top_on_the_structures_mesh": -1.11, "parting_Al1–C3_Å": 1.99, "bonded": "Al to 2 Al and 1 Sc; Br to 1 Sc"}, "top": {"eV_against_the_top_on_the_structures_mesh": 0.0, "parting_Al1–C3_Å": 2.58, "bonded": "Al to 3 Al and 1 Sc; C to 1 Al; C to 1 Sc"}, "after": {"eV_against_the_top_on_the_structures_mesh": -0.46, "parting_Al1–C3_Å": 4.17, "bonded": "Al to 2 Al and 1 Sc; C to 1 Al and 1 Sc; C to 1 Sc; H to 1 Sc"}}, "at_the_top": {"bonds_to_the_slab_Å": {"Al1–Al(s)": [2.56, 2.59, 2.95], "Al1–Sc(s)": [3.16], "C3–Al(s)": [2.19], "C6–Sc(s)": [2.6]}, "own_bonds_Å": {"Al1–Br2": 2.31, "C3–H4": 1.11, "C3–H5": 1.11, "C3–C6": 1.53, "C6–H7": 1.11, "C6–H8": 1.12, "C6–H9": 1.1}, "bader_charge_e": -1.05, "bader_charges_e": {"Al1": 0.51, "Br2": -0.77, "C3": -0.71, "H4": -0.03, "H5": 0.03, "C6": -0.08, "H7": -0.02, "H8": -0.03, "H9": 0.05}, "work_function_eV": {"clean": 4.43, "with_it": 4.43}, "d_band_centre_of_the_bonded_atoms_when_clean_eV": 1.95, "largest_move_of_a_slab_atom_Å": 0.33, "wavenumbers_cm-1": "131i 24 38 88 114 133 181 197 230 277 318 404 508 859 927 967 1137 1173 1327 1381 1446 1461 2769 2822 2841 2906 2984", "structure_Å": "Al1 0.00 0.00 1.77; Br2 0.50 -0.42 3.99; C3 -2.49 0.57 2.13; H4 -1.71 0.70 2.91; H5 -3.11 1.47 2.30; C6 -3.28 -0.69 2.51; H7 -2.77 -1.64 2.22; H8 -4.31 -0.67 2.08; H9 -3.44 -0.78 3.60; Sc(s) 2.22 -1.20 -0.14; Al(s) -0.65 -1.50 -0.24; Al(s) -2.06 1.32 0.12; Al(s) 0.95 1.47 -0.11; Sc(s) -3.49 -1.20 -0.02"}}, "run_times": ["a search for a fragment's poses with the learned potential PET-MAD (73 atoms): 374 s on 16 vCPUs (AMD EPYC).", "a search for a step's saddles with the learned potential PET-MAD (73 atoms): 754 s on 16 vCPUs (AMD EPYC).", "rev-vdW-DF2 search for a saddle and its ends in our DFT code, with the learned potential PET-MAD choosing the steps, 2 runs (73 atoms): 424 to 947 s each on 16 vCPUs (AMD EPYC, Intel Xeon).", "rev-vdW-DF2 relaxation of a slab in our DFT code (64 atoms): 17 s on 16 vCPUs (AMD EPYC).", "rev-vdW-DF2 single point on a slab in our DFT code, with a search for lower electronic states, 3 runs (64 to 73 atoms): 14 to 371 s each on 16 vCPUs (AMD EPYC).", "r²SCAN+rVV10 single point on a slab in our DFT code, with a search for lower electronic states, 2 runs (64 to 73 atoms): 59 to 82 s each on 16 vCPUs (AMD EPYC).", "optB88-vdW single point on a slab in our DFT code, with a search for lower electronic states, 2 runs (64 to 73 atoms): 23 to 71 s each on 16 vCPUs (AMD EPYC, Intel Xeon).", "RPBE single point on a slab in our DFT code, with a search for lower electronic states, 2 runs (64 to 73 atoms): 12 to 93 s each on 16 vCPUs (AMD EPYC, Intel Xeon).", "searches for saddles and their ends with a learned potential, and not DFT (73 atoms): 54 s on one shared H100.", "rev-vdW-DF2 force constants of an adsorbate by finite differences in our DFT code, 2 runs (73 atoms): 548 to 738 s each on 16 vCPUs (Intel Xeon)."]}